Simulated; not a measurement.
{"material": "P6₃/mmc ZrNi₃(0001) on Pm-3m LuMg(111)", "family": "joints between two conductors", "design": {"substrate": "LuMg", "film": "ZrNi3", "fit": 1}, "method": "One abrupt interface between two stoichiometric slabs in vacuum, at 0 K, with the film strained to the substrate. Indices are on the axes of each space group's standard setting. Each crystal was relaxed beforehand in r²SCAN+rVV10 in VASP. The learned potential PET-MAD ranked its faces and endings, and with D3 chose the arrangement, and but for magnetic metals and some other magnets set the film's thinning and inner displacements and each slab's far face, which DFT holds as they are. r²SCAN+rVV10 in our DFT code (PAW, 480 eV, dipole correction) relaxed up to 6 Å on each side of the interface, and the same atoms of each slab alone, for up to three pairs of endings. The values are those of the pair with the highest work of separation less the cost of its two cuts, which is the potential's less what the bare slabs gain in DFT.", "check_against_measurements": {"summary": "The works were compared with published values for 30 pairs. The 6 pairs of solid elements, whose values rest on estimated surface energies, were 0.27 J/m² off (root mean square), but the 24 of a metal on a carbide, nitride or boride, mostly measured as liquid drops and then raised by 28% (the median by which the solid metals' calculated surface energies exceed their liquids' measured surface tensions), were 1.3 J/m² too high on average, and their differences hardly beat predicting none (1.15 against 1.26 J/m²). The work functions of 41 faces, nearly all of elements, were 0.31 eV off, and 0.11 eV too low on average. Works between other compounds, and the distance, are unchecked. About a fifth of the library was added after this comparison: most of its magnets, ordered alloys and semimetals, every crystal of over 24 atoms, and those with Pr, Nd or a noble gas.", "properties": {"work of separation": {"bar": "missed, with an error in a change of 1.18 J/m², against a bar of 0.45 and 1.44 for predicting no change", "least_change_taken_as_resolved": "1.45 J/m²"}, "contact potential": {"bar": "missed, with an error in a change of 0.41 eV, against a bar of 0.30 and 0.82 for predicting no change", "least_change_taken_as_resolved": "0.45 eV"}}}, "known_limit": "Where our DFT code holds a lanthanide's 4f shell in the core, it uses pslibrary's PAW files with an added f projector. That projector was set by agreement with VASP, so a repeat in VASP isn't wholly independent.", "warnings": ["The 4f electrons of Lu are held in the core, as for a trivalent atom, by pslibrary's PAW files with an added f projector that was set by agreement with VASP.", "Nothing tests how far the two crystals would react in time, or whether this interface could be grown. Other faces, endings or oxygen contents can give very different values."], "substrate": {"formula": "LuMg", "space_group": "Pm-3m", "lattice_lengths_A": [3.71, 3.71, 3.71], "face": "(111)", "cells_in_the_ending": 1, "outer_planes_before_relaxing": "Lu, Mg at 1.1 Å, Lu at 2.1 Å", "on_the_relaxed_bare_face": "each element's outermost atom lies at a depth of 0.0 Å for Lu and 0.9 Å for Mg", "bare_work_function_eV": 2.97}, "film": {"formula": "ZrNi3", "space_group": "P6_3/mmc", "lattice_lengths_A": [5.248, 5.248, 4.263], "face": "(0001)", "cells_in_the_ending": 1, "outer_planes_before_relaxing": "ZrNi₃, ZrNi₃ at 2.1 Å", "on_the_relaxed_bare_face": "each element's outermost atom lies at a depth of 0.0 Å for Zr and 0.0 Å for Ni", "note": "The lattice lengths are the unstrained crystal's, and the bare levels the strained film's.", "bare_work_function_eV": 4.72}, "fit": "1 cell of ZrNi₃(0001) on 1 of LuMg(111), with [2-1-10] along [10-1], in 23.8 Å² and 36 atoms; the film is strained by +0.0% and +0.0% in the plane and +0.1% along its normal", "values": {"work_of_separation_J_per_m2": 3.68, "shortest_distance_across_A": 2.58, "contact_potential_eV": 1.76}, "standard_errors": {}, "definitions": {"work_of_separation_J_per_m2": "The energy to part the interface into two relaxed slabs, with the film still strained.", "shortest_distance_across_A": "The shortest distance between an atom of the substrate and one of the film.", "contact_potential_eV": "The film's work function less the substrate's, on the bare faces that join."}, "search": ["the learned potential PET-MAD, with D3's dispersion, relaxed 32 placings of 2 pairs of endings, and has a work of separation of 3.96 J/m² for this one", "LuMg ends, before relaxing and in one cell of its face, in Lu, Mg at 1.1 Å, Lu at 2.1 Å", "ZrNi₃ ends, before relaxing and in one cell of its face, in ZrNi₃, ZrNi₃ at 2.1 Å"], "other_endings": ["in the same DFT with LuMg ending in Mg, Lu at 1.1 Å, Mg at 2.1 Å, which ranks 0.14 J/m² behind: contact potential +1.10 eV and work of separation 3.55 J/m², with a bare work function of 3.63 eV for LuMg and Ni–Mg nearest across (its joined cell's furthest atom, of Lu, moved 0.40 Å)"], "bonding": "shortest distance across 2.58 Å (Ni–Lu, the film's atom first); contacts within 1.17 times their covalent radii and 0.7 Å of both atoms' shortest: Ni–Lu 12.6 per nm² at 2.58–2.59 Å, Ni–Mg 12.6 per nm² at 2.78–2.79 Å, Zr–Lu 4.2 per nm² at 3.73 Å", "structure": {"cell_A": [[5.246, 0.0, 0.0], [-2.623, 4.543, 0.0], [0.0, 0.0, 38.4]], "symbols": "Mg Lu Mg Lu Mg Lu Mg Lu Mg Lu Mg Lu Zr Ni Ni Ni Zr Ni Ni Ni Zr Ni Ni Ni Zr Ni Ni Ni Zr Ni Ni Ni Zr Ni Ni Ni", "substrate_atoms": 12, "positions_from_the_learned_potential_A": [[0.0, 3.03, 7.31], [2.62, 1.51, 8.43], [2.62, 4.54, 9.08], [-0.0, 3.03, 10.31], [2.63, 1.51, 11.49], [0.0, 0.0, 12.44], [0.0, 3.03, 13.51], [2.62, 1.52, 14.74], [-0.0, 0.01, 15.48], [-0.0, 3.04, 16.68], [2.62, 1.53, 18.13], [-0.0, 0.02, 18.5], [-0.0, 0.03, 31.09], [2.62, 0.04, 31.04], [1.32, 2.29, 31.04], [3.92, 2.28, 31.04], [-0.0, 3.05, 28.97], [2.62, 2.97, 28.98], [3.86, 0.82, 28.98], [1.38, 0.83, 28.98], [-0.0, 0.02, 26.86], [2.62, 0.13, 26.84], [1.4, 2.24, 26.84], [3.84, 2.24, 26.84], [-0.0, 3.05, 24.74], [2.62, 2.94, 24.72], [3.84, 0.83, 24.72], [1.4, 0.83, 24.72], [-0.0, 0.02, 22.61], [2.62, 0.09, 22.58], [1.37, 2.26, 22.58], [3.87, 2.26, 22.58], [-0.0, 3.05, 20.35], [2.62, 2.94, 20.51], [3.84, 0.83, 20.51], [1.41, 0.83, 20.51]], "relaxed_positions_A": [[0.0, 3.03, 7.31], [2.62, 1.51, 8.43], [2.62, 4.54, 9.08], [-0.0, 3.03, 10.31], [2.63, 1.51, 11.49], [0.0, 0.0, 12.44], [0.0, 3.03, 13.51], [2.62, 1.52, 14.78], [0.01, 0.0, 15.5], [0.01, 3.03, 16.68], [2.63, 1.52, 18.17], [0.01, 0.01, 18.55], [-0.0, 0.02, 31.15], [2.62, 0.04, 31.1], [1.32, 2.28, 31.1], [3.91, 2.28, 31.1], [-0.0, 3.05, 29.02], [2.62, 2.96, 29.04], [3.86, 0.82, 29.04], [1.38, 0.82, 29.04], [-0.0, 0.02, 26.91], [2.62, 0.13, 26.9], [1.4, 2.24, 26.9], [3.84, 2.24, 26.9], [-0.0, 3.05, 24.8], [2.62, 2.94, 24.77], [3.84, 0.83, 24.77], [1.4, 0.83, 24.77], [-0.0, 0.02, 22.69], [2.62, 0.1, 22.64], [1.38, 2.25, 22.64], [3.87, 2.25, 22.64], [-0.0, 3.04, 20.42], [2.62, 2.95, 20.57], [3.85, 0.82, 20.57], [1.4, 0.82, 20.57]], "largest_force_eV_per_A": 0.018}, "run_times": ["structure search with the learned potential PET-MAD and D3 (36 atoms): 119 s on 16 vCPUs (AMD EPYC).", "r²SCAN+rVV10 relaxation of a slab in our DFT code, 4 runs (12 to 36 atoms): 41 to 380 s each on 16 vCPUs (AMD EPYC).", "r²SCAN+rVV10 single point of a slab in our DFT code, 4 runs (12 to 36 atoms): 24 to 579 s each on 16 vCPUs (AMD EPYC, Intel Xeon).", "r²SCAN+rVV10 relaxation of a slab in our DFT code (24 atoms): 42 s on 16 vCPUs (AMD EPYC).", "r²SCAN+rVV10 single point of a slab in our DFT code (24 atoms): 32 s on 16 vCPUs (AMD EPYC)."]}